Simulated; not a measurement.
{"formula": "MgInAlF6", "space_group": "P312", "property": "infrared spectrum", "method": {"name": "r²SCAN, from the harmonic vibrations at Γ and the Born charges", "program": "dft", "known_error": "In our tests of r²SCAN on 200 measured infrared and Raman lines of 41 crystals, half of the frequencies were within 1.6% and nine in ten within 7%, soft ones worst, but no intensity was compared with a measurement."}, "notes": ["By symmetry, the optical modes are 3A1, seen in Raman spectra alone; 5A2, seen in infrared spectra alone; and 8E, seen in both Raman and infrared spectra.", "Only a few kinds of bond are examined in naming a mode's motion, so it may also stretch others.", "The lines are at their harmonic, transverse frequencies. Stability away from Γ wasn't calculated. Intensities are areas, averaged over directions and for a mole of the formula as it's written. A relative one has the largest as 100, and is null where symmetry forbids the line. Brackets give the direction of the field that is absorbed. Only the main shares of the kinetic energy are given.", "The remaining notes are on the crystal's structure and ground state.", "The gap of a halide in r²SCAN is typically 25 to 35% too narrow, by our tests."], "caution": "Some of these results are doubtful; see the notes after them.", "values": {"infrared_active_lines": 13, "strongest_line_cm-1": 457, "its_intensity_km_per_mol": 752, "total_intensity_km_per_mol": 2828, "highest_polar_longitudinal_frequency_cm-1": 683, "lines": [{"frequency_cm-1": 55, "symmetry": "A2 (∥ c)", "relative_intensity": 19, "raman_active": false, "kinetic_energy": "In 58%, F 36%"}, {"frequency_cm-1": 56, "symmetry": "E (⊥ c)", "relative_intensity": 10, "raman_active": true, "kinetic_energy": "In 59%, F 30%"}, {"frequency_cm-1": 148, "symmetry": "E (⊥ c)", "relative_intensity": 0, "raman_active": true, "kinetic_energy": "F 99%"}, {"frequency_cm-1": 159, "symmetry": "A2 (∥ c)", "relative_intensity": 1, "raman_active": false, "kinetic_energy": "F 87%"}, {"frequency_cm-1": 219, "symmetry": "A1", "relative_intensity": null, "raman_active": true, "kinetic_energy": "F 100%"}, {"frequency_cm-1": 250, "symmetry": "A2 (∥ c)", "relative_intensity": 3, "raman_active": false, "kinetic_energy": "Mg 44%, F 32%, Al 23%"}, {"frequency_cm-1": 251, "symmetry": "E (⊥ c)", "relative_intensity": 0, "raman_active": true, "kinetic_energy": "F 96%"}, {"frequency_cm-1": 326, "symmetry": "E (⊥ c)", "relative_intensity": 33, "raman_active": true, "kinetic_energy": "F 86%"}, {"frequency_cm-1": 366, "symmetry": "E (⊥ c)", "relative_intensity": 9, "raman_active": true, "kinetic_energy": "F 97%", "motion": "stretches Al–F"}, {"frequency_cm-1": 407, "symmetry": "E (⊥ c)", "relative_intensity": 8, "raman_active": true, "kinetic_energy": "F 48%, Mg 39%"}, {"frequency_cm-1": 445, "symmetry": "A1", "relative_intensity": null, "raman_active": true, "kinetic_energy": "F 100%"}, {"frequency_cm-1": 449, "symmetry": "A2 (∥ c)", "relative_intensity": 15, "raman_active": false, "kinetic_energy": "F 71%, Mg 28%"}, {"frequency_cm-1": 457, "symmetry": "E (⊥ c)", "relative_intensity": 100, "raman_active": true, "kinetic_energy": "F 65%, Mg 24%"}, {"frequency_cm-1": 534, "symmetry": "A1", "relative_intensity": null, "raman_active": true, "kinetic_energy": "F 100%", "motion": "stretches Al–F"}, {"frequency_cm-1": 575, "symmetry": "E (⊥ c)", "relative_intensity": 80, "raman_active": true, "kinetic_energy": "Al 57%, F 39%", "motion": "stretches Al–F"}, {"frequency_cm-1": 576, "symmetry": "A2 (∥ c)", "relative_intensity": 99, "raman_active": false, "kinetic_energy": "Al 61%, F 33%", "motion": "stretches Al–F"}]}, "structure": {"cell": {"a": 5.108, "c": 6.015}, "sites": [["Mg", "1a", 0, 0, 0], ["In", "1d", "1/3", "2/3", 0.5], ["Al", "1e", "2/3", "1/3", 0], ["F", "6l", 0.3584, 0.0568, 0.8297]], "relaxed_in": "r²SCAN", "starting_structure": "a calculated one from the Alexandria database"}, "ground_state": {"method": "r²SCAN", "program": "dft", "energy_above_hull_meV_per_atom": 49, "magnetic_order": "none"}, "notes_on_the_results": {"notes": ["The second strongest line, at 576 cm⁻¹, is 99% as strong as the strongest, so a small error could make them change places.", "The Born charges, as means over directions and each element's atoms, are 2.06 for Mg, 1.71 for In, 2.96 for Al and −1.12 for F. A line's dipole needn't follow from the mean Born charges, since their principal values run from 1.40 to 2.33 for In and from −1.61 to −0.73 for F."]}, "run_times": {"this_property": ["r²SCAN DFPT Γ-point phonons, permittivity and Born charges with their ground state (9 atoms, 81 k-points, further k-points of its own for the field's response): 17 s on 16 vCPUs (AMD EPYC)."]}}